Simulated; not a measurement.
{"formula": "Ag2HgGeTe3S", "space_group": "Cm", "property": "point defect", "of": {"defect": "Te vacancy", "site": ["Te", "4b", 0.3771, 0.2689, 0.2792]}, "method": {"name": "HSE06 supercell at one k-point, with the atoms held where r²SCAN+rVV10 left them after a search in PBEsol, and corrected for its size", "program": "VASP 6.6.1, with our DFT code for the band gap and the permittivities, our DFT code for the step to the valence-band top, and pydefect 0.10.1 for the correction", "known_error": "Seven anion vacancies' levels were 0.5 eV from measured ones on average. Any check of this hybrid's levels against measurement, here or in the notes, used r²SCAN's step from the supercell's highest filled level to the valence-band top. None was repeated with the hybrid's own step, which is used here. That step is calculated in our DFT code, and is taken to be the same in VASP."}, "notes": ["The remaining notes are on the crystal's structure and ground state.", "r²SCAN+rVV10 puts Cu's and Ag's filled d levels too high, so such a compound's gap is typically 0.6 to 1.1 eV too narrow, and can close."], "caution": "Some of these results are doubtful; see the notes after them.", "structure": {"cell": {"a": 8.753, "b": 8.765, "c": 7.413, "beta": 125.43}, "sites": [["Ag", "4b", 0, 0.217, 0], ["Hg", "2a", 0.4256, 0, 0.5103], ["Ge", "2a", 0.9636, 0, 0.5453], ["Te", "2a", 0.3332, 0, 0.8138], ["Te", "4b", 0.3771, 0.2689, 0.2792], ["S", "2a", 0.8436, 0, 0.7389]], "relaxed_in": "r²SCAN+rVV10", "starting_structure": "a calculated one from the Open Quantum Materials Database"}, "values": {"host_band_gap_eV": 0.75, "stable_charges": [0, -1, -2], "transition_levels": [{"charges": "0/-1", "above_valence_band_eV": 0.6, "below_conduction_band_eV": 0.15}, {"charges": "-1/-2", "above_valence_band_eV": 0.61, "below_conduction_band_eV": 0.14}]}, "ground_state": {"method": "r²SCAN+rVV10", "program": "our DFT code", "energy_above_hull_meV_per_atom": 37, "magnetic_order": "none"}, "notes_on_the_results": {"notes": ["Charges from +2 to −2 were calculated, in a supercell of 48 atoms whose images lie 11.5 Å apart. There, at one mean-value k-point, away from Γ, VASP relaxed 15 defect structures with PBEsol, and then, with r²SCAN+rVV10, the best at each charge that the defect held. A relaxation stops, often at its first step in the second functional, once it is predicted to gain under 4 meV more in the first or 8 meV in the second, and that gain is counted. One that runs out of steps may have up to 50 meV left. The size correction (after Kumagai and Oba) uses a static permittivity taken as 12.2 to 16.4 by axis. In our DFT code's perturbation theory with r²SCAN a polar vibration is too near zero in frequency to fix the permittivity, and that vibration is taken as real and very soft. That functional gives this crystal a direct gap of only 0.36 eV, so the permittivity is a rough one, from a coarse k-mesh that avoids the points of high symmetry. Of two sites it is on the one that is lowest at a charge of +2, by 0.07 eV in PBEsol. Its other charges were started only there, and on another site its levels may differ.", "VASP then ran HSE06 on three of the defect's structures and on the perfect cell, with the atoms held. Those are the states that were stable in r²SCAN or might become so, and the hybrid hasn't tested any other charge. The valence-band top is the perfect cell's highest level, moved by HSE06's own step from its k-point to the true top, and the gap of 0.8 eV is HSE06's by our DFT code. These values leave out spin–orbit coupling, which narrows the ground state's gap by 0.10 eV. The step from the perfect cell's highest filled level to the valence-band top is 0.16 eV, by two HSE06 runs in our DFT code on r²SCAN+rVV10's structures: the perfect supercell at its one k-point, and the crystal's own cell on a k-mesh. Having only one k-point shifts that level, usually downwards through the exact exchange, and counting the step from it cancels that error.", "As the Fermi level rises through the gap, the defect's charge goes from 0 to −1, then −2. (0/−1) lies 0.60 eV above the valence-band top and 0.15 eV below the conduction-band bottom. (−1/−2) lies 0.61 eV above the valence-band top and 0.14 eV below the conduction-band bottom. No positive state was found to be stable in the gap.", "At a charge of 0, one Hg atom nearby moves 1.9 Å towards the site, and then has 1 Ge at 2.71 Å, 2 Ag at 2.99 to 3.54 Å and 1 Te at 3.04 Å. At a charge of −1, with one unpaired electron and 57% of the atoms' spin on one Ge, two Te, one S and one Hg, one Hg atom nearby moves 2.3 Å, into the empty site, and then has 2 Ag at 2.90 to 3.01 Å and 1 Ge at 2.94 Å. At a charge of −2, one Hg atom nearby moves 2.2 Å towards the site, and then has 2 Ag at 2.90 Å and 1 Ge at 3.05 Å.", "That near the conduction-band bottom, and at so high a charge, (−1/−2) may not lie in the gap at all, given the error of the correction for the cell's size.", "At a charge of −1 it has in effect become Hg on Te's site beside a vacancy of Hg. No barrier to that change was calculated, so a plain vacancy may persist, with other levels. Only the nearest neighbours are listed, so longer bonds may be left out.", "The charge −1 is stable by only 0.01 eV, which is within this method's error, so it may not be stable at all."]}, "run_times": {"this_property": ["Our DFT code, r²SCAN single point, 2 runs (8 atoms): 8 s (36 k-points) and 23 s (180 k-points) on 4 vCPUs (AMD EPYC).", "Our DFT code, r²SCAN single point with band energies (8 atoms, 100 k-points, bands at 171 k-points): 14 s on 16 vCPUs (AMD EPYC).", "Our DFT code, r²SCAN single point with band energies (8 atoms, 100 k-points, bands at 23 k-points): 23 s on 4 vCPUs (AMD EPYC).", "Our DFT code, HSE06 single point with band energies (8 atoms, 75 k-points, bands at 3 k-points): 2.3 min on 16 vCPUs (AMD EPYC).", "Our DFT code, HSE06 single point (8 atoms, 75 k-points): 2.1 min on 16 vCPUs (AMD EPYC).", "Our DFT code, r²SCAN single point with band energies (8 atoms, 75 k-points, bands at 4 k-points): 13 s on 4 vCPUs (AMD EPYC).", "Our DFT code, r²SCAN DFPT permittivity and Born charges with their ground state (8 atoms, 32 k-points): 2.4 min on 16 vCPUs (AMD EPYC).", "Our DFT code, r²SCAN DFPT Γ-point phonons with their ground state (8 atoms, 32 k-points): 11 min on 16 vCPUs (AMD EPYC).", "pydefect, finite-size charge corrections, 17 runs: 2 to 3 s each on 4 vCPUs (AMD EPYC), summing to 43 s.", "Our DFT code, HSE06 single point of the perfect supercell for the step to the valence-band top (48 atoms, 1 k-point): 47 s on 16 vCPUs (Intel Xeon).", "Our DFT code, HSE06 single point with band edges for the step to the valence-band top (8 atoms, 100 k-points): 41 s on 16 vCPUs (Intel Xeon).", "Its runs, timed or not, include those on the perfect crystal, and the semilocal search for the defect's structures."]}}